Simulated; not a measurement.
{"formula": "VNiSi", "space_group": "Pnma", "property": "Bader charges", "method": {"name": "r²SCAN, with Bader's analysis of the density", "program": "our DFT code", "known_error": "In our tests on over 100 crystals, our DFT code's and VASP's mean charges of an element differed by 0.01 e in the median, and by about 0.3 e at most, in perchlorates, where our DFT code's match a calculation with all the electrons."}, "notes": ["A Bader charge is not an oxidation state: in a salt it's usually smaller, and in an alloy it also counts how the atoms share the space.", "Our own script averages the atoms' charges, and gives any maximum of the density on a bond between two like atoms of a non-metal or metalloid to those atoms.", "Electrons between the atoms, as in an electride, count as an atom's unless the density has a maximum there.", "The remaining notes are on the crystal's structure and ground state.", "r²SCAN can give a metal moments that are too large, or that the real one lacks, and can choose the wrong order."], "values": {"mean_charges_e": {"V": 1.07, "Ni": -0.72, "Si": -0.35}, "mean_basin_volumes_Å3": {"V": 10.2, "Ni": 12.7, "Si": 13.6}}, "structure": {"cell": {"a": 5.913, "b": 3.615, "c": 6.841}, "sites": [["V", "4c", 0.0251, 0.25, 0.1754], ["Ni", "4c", 0.145, 0.25, 0.56], ["Si", "4c", 0.2666, 0.25, 0.8748]], "relaxed_in": "r²SCAN", "starting_structure": "a calculated one from the Materials Project"}, "ground_state": {"method": "r²SCAN", "program": "our DFT code", "energy_above_hull_meV_per_atom": 0, "magnetic_order": "antiferromagnetic"}, "run_times": {"this_property": ["Our DFT code, r²SCAN single point with Bader charges (12 atoms, 588 k-points, spin-polarised): 2.2 min on 16 vCPUs (AMD EPYC)."]}}